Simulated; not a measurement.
{"formula": "Y5Sb3", "space_group": "P6_3/mcm", "property": "surface energy and work function", "of": {"face": "(1 0 -1 0)", "termination": "Sb, with Y at 0.42 Å beneath it as cut"}, "method": {"name": "r²SCAN+rVV10 on a slab", "program": "dft", "known_error": "In our r²SCAN tests on four faces of Fe and Ni, work functions were 0.25 to 1.0 eV too low, and Fe's mean surface energy matched measurement; other magnets' are untested."}, "notes": ["The slab was started in the crystal's magnetic order, and no other was tried at the face.", "The surface stress is rough: in our test on one face of a metal, it went from 0.8 to 1.9 N/m with the mesh and the thickness.", "The cut breaks 21.3 Y–Sb (3.19 to 3.26 Å) and 14.2 Y–Y (3.77 Å) bonds per nm², for the two new faces together.", "The slab is bare and stoichiometric. A learned potential (PET-OMat) chose its cut and starting positions, from which r²SCAN+rVV10 relaxed it. A reconstruction may have been missed, and no other thickness was tried.", "The values leave out spin–orbit coupling."], "caution": "The crystal's structure or ground state is in some doubt; see the notes after the results.", "structure": {"cell": {"a": 8.953, "c": 6.298}, "sites": [["Y", "4d", "1/3", "2/3", 0], ["Y", "6g", 0.2485, 0, 0.25], ["Sb", "6g", 0.6125, 0, 0.25]], "relaxed_in": "r²SCAN+rVV10", "starting_structure": "a calculated one from the Materials Project", "slab": {"atoms": 32, "thickness_A": 15.5, "surface_cell": {"a": 6.3, "b": 8.95, "gamma": 90.0}}}, "values": {"surface_energy_J_per_m2": 1.07, "work_function_eV": 3.87, "tensile_surface_stress_averaged_over_directions_N_per_m": 1.3, "outer_atoms_move_out_from_slab_middle_A": {"Sb": 0.04}}, "ground_state": {"method": "r²SCAN+rVV10", "program": "dft", "energy_above_hull_meV_per_atom": 0, "magnetic_order": "ferromagnetic", "kind_of_order_is_decided_in_this_method": false}, "notes_on_the_results": {"notes": ["The remaining notes are on the crystal's structure and ground state.", "Learned potentials relaxed some other structures of this formula and put them higher, and DFT didn't calculate them, so one may still be lower.", "The magnetic order is undecided, since the lowest states are too close to rank with confidence. DFT often gives a metal weak moments that the real one lacks, so this one's may not be real."]}, "run_times": {"this_property": ["The learned potential PET-OMat, first guess at the structure, which DFT may not use (16 atoms): 9 s on 4 vCPUs (AMD EPYC).", "The learned potential PET-OMat, screening and relaxations of candidate slabs, 3 runs (at most 96 atoms): from 50 s (1 face) to 4.2 min (11 faces) on 16 vCPUs (AMD EPYC), summing to 6.4 min.", "r²SCAN+rVV10 relaxation in a fixed cell, 5 runs (spin-polarised, cell with vacuum, 5 steps): from 63 s (32 atoms, 25 k-points) to 12 min (48 atoms, 20 k-points) on 16 vCPUs (AMD EPYC), summing to 22 min.", "r²SCAN+rVV10 single point, 8 runs (spin-polarised): from 37 s (16 atoms, 539 k-points) to 14 min (48 atoms, 35 k-points, cell with vacuum) on 16 vCPUs (AMD EPYC), summing to 32 min.", "Together these used 16 vCPU-hours.", "These runs were for 5 cuts of its faces together."]}}